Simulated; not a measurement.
{"material": "amorphous Ta₀.₈Ca₀.₂O₂.₂ on GaN", "family": "amorphous insulators on GaN and silicon carbide", "design": {"channel": "GaN", "host": "Ta", "guest": "Ca", "share": 0.2, "nitrogen": 0}, "what": "one periodic stack of amorphous Ta₀.₈Ca₀.₂O₂.₂ and GaN(0001), with two interfaces", "formula": "Ca7Ga120Ta28H18N120O86", "method": "Quenched from the melt with the learned potential PET-MAD, and partly relaxed in r²SCAN with the channel's inner planes held. The barriers use this stack's line-up, HSE06 edges for the channel, and dielectric-dependent PBE0 edges for the vibrating glass. The channel is two mirrored halves, whose backs are capped with hydrogen and face each other across a gap.", "check_against_measurements": {"summary": "Barriers for holes were compared with 18 photoemission values from three groups, mostly of simple oxides on GaN. A change of insulator within one group's values was 0.63 eV off, against 1.03 eV for predicting no change, but among the metal oxides alone it was hardly better than predicting no change. Barriers for electrons failed the same check (1.6 eV off, no better than no change), and oxynitrides, the interface's own dipole and the other properties are unchecked.", "properties": {"barrier for holes": {"bar": "missed, with an error in a change of 0.63 eV, where 0.5 was allowed and predicting no change gives 1.03", "least_change_taken_as_resolved": "0.65 eV"}}, "failed": {"barrier for electrons": "an error in a change of 1.63 eV, against a bar of 0.50 and 1.60 for predicting no change"}}, "known_limit": "Against 12 measured cases on GaN and SiC, ten of this method's conduction edges were within about 0.8 eV, as often high as low. MgO's was about 3 eV too low, and that of an oxide of Al and Ti 1.5 eV too high. So a change in the barrier for electrons between insulators was no better than predicting none.", "caveats": ["By our own rule, a cell is partly crystallised if its cations' strongest Bragg peak is over half a perfect crystal's. Glassy ones have 0.15 to 0.4 of it, and some lie between.", "The hybrid's gaps of these glasses can miss those of real films by about 2 eV either way. Silica's is 9.9 eV against a measured 8.9 (Afanas'ev and Stesmans, 2000), and MgO's barriers on GaN are 2.3 eV for holes and 0.1 for electrons, against a measured 1.2 and 2.8 (Supardan and colleagues, 2019)."], "against_photoemission": "This very pair wasn't compared. In the check's Ta₂O₅ on GaN, the insulator's conduction edge over the channel's valence edge is 0.78 eV above one group's measured value, and the barrier for holes is 0.44 eV above one group's measured value. This design may miss by another amount.", "quench_ps": 13.8, "partly_crystallised": false, "strongest_bragg_peak_of_the_cations": 0.201, "barriers_ev": {"electrons": 1.167, "holes": 1.283}, "r2scan_gap_at_one_k_point_ev": 2.389, "largest_force_left_ev_angstrom": 0.322, "structure_from_learned_potential": {"lattice_angstrom": [[9.567, 5.524, 0.0], [-9.567, 5.524, 0.0], [0.0, 0.0, 46.994]], "sites_fractional": [["Ga", 0.9943, 0.4941, 0.5953], ["Ga", 0.1616, 0.8269, 0.5962], ["Ga", 0.9983, 0.9977, 0.5951], ["Ga", 0.1645, 0.3341, 0.597], ["Ga", 0.3341, 0.6604, 0.5993], ["Ga", 0.3289, 0.1594, 0.5993], ["Ga", 0.498, 0.496, 0.5961], ["Ga", 0.6717, 0.8369, 0.5961], ["Ga", 0.5001, 0.9969, 0.5965], ["Ga", 0.6674, 0.33, 0.5966], ["Ga", 0.8312, 0.6599, 0.5968], ["Ga", 0.8369, 0.1663, 0.5962], ["N", 0.1671, 0.6622, 0.5847], ["N", 0.3307, 0.9953, 0.584], ["N", 0.1678, 0.1673, 0.5843], ["N", 0.3317, 0.4972, 0.5828], ["N", 0.4982, 0.8285, 0.5841], ["N", 0.4963, 0.3255, 0.5845], ["N", 0.666, 0.665, 0.5841], ["N", 0.8358, 0.0012, 0.5816], ["N", 0.6677, 0.1632, 0.5832], ["N", 0.8298, 0.4957, 0.5817], ["N", 0.9961, 0.8288, 0.5828], ["N", 0.0005, 0.3315, 0.582], ["Ga", 0.1675, 0.666, 0.5423], ["Ga", 0.3332, 0.9999, 0.5422], ["Ga", 0.1676, 0.1676, 0.5422], ["Ga", 0.3328, 0.5, 0.5418], ["Ga", 0.4993, 0.8322, 0.5423], ["Ga", 0.4992, 0.3317, 0.5424], ["Ga", 0.6668, 0.6666, 0.5421], ["Ga", 0.8337, 0.0005, 0.541], ["Ga", 0.6673, 0.1664, 0.5418], ["Ga", 0.8327, 0.4994, 0.5411], ["Ga", 0.9991, 0.8324, 0.5415], ["Ga", 0.0002, 0.3328, 0.5412], ["N", 0.0, 0.5, 0.5282], ["N", 0.1667, 0.8333, 0.5282], ["N", 0.0, 0.0, 0.5282], ["N", 0.1667, 0.3333, 0.5282], ["N", 0.3333, 0.6667, 0.5282], ["N", 0.3333, 0.1667, 0.5282], ["N", 0.5, 0.5, 0.5282], ["N", 0.6667, 0.8333, 0.5282], ["N", 0.5, 0.0, 0.5282], ["N", 0.6667, 0.3333, 0.5282], ["N", 0.8333, 0.6667, 0.5282], ["N", 0.8333, 0.1667, 0.5282], ["Ga", 0.0, 0.5, 0.4865], ["Ga", 0.1667, 0.8333, 0.4865], ["Ga", 0.0, 0.0, 0.4865], ["Ga", 0.1667, 0.3333, 0.4865], ["Ga", 0.3333, 0.6667, 0.4865], ["Ga", 0.3333, 0.1667, 0.4865], ["Ga", 0.5, 0.5, 0.4865], ["Ga", 0.6667, 0.8333, 0.4865], ["Ga", 0.5, 0.0, 0.4865], ["Ga", 0.6667, 0.3333, 0.4865], ["Ga", 0.8333, 0.6667, 0.4865], ["Ga", 0.8333, 0.1667, 0.4865], ["N", 0.1667, 0.6667, 0.4729], ["N", 0.3333, 1.0, 0.4729], ["N", 0.1667, 0.1667, 0.4729], ["N", 0.3333, 0.5, 0.4729], ["N", 0.5, 0.8333, 0.4729], ["N", 0.5, 0.3333, 0.4729], ["N", 0.6667, 0.6667, 0.4729], ["N", 0.8333, 1.0, 0.4729], ["N", 0.6667, 0.1667, 0.4729], ["N", 0.8333, 0.5, 0.4729], ["N", 0.0, 0.8333, 0.4729], ["N", 1.0, 0.3333, 0.4729], ["Ga", 0.1667, 0.6667, 0.4312], ["Ga", 0.3333, 1.0, 0.4312], ["Ga", 0.1667, 0.1667, 0.4312], ["Ga", 0.3333, 0.5, 0.4312], ["Ga", 0.5, 0.8333, 0.4312], ["Ga", 0.5, 0.3333, 0.4312], ["Ga", 0.6667, 0.6667, 0.4312], ["Ga", 0.8333, 1.0, 0.4312], ["Ga", 0.6667, 0.1667, 0.4312], ["Ga", 0.8333, 0.5, 0.4312], ["Ga", 0.0, 0.8333, 0.4312], ["Ga", 1.0, 0.3333, 0.4312], ["N", 0.0, 0.5, 0.4176], ["N", 0.1667, 0.8333, 0.4176], ["N", 0.0, 0.0, 0.4176], ["N", 0.1667, 0.3333, 0.4176], ["N", 0.3333, 0.6667, 0.4176], ["N", 0.3333, 0.1667, 0.4176], ["N", 0.5, 0.5, 0.4176], ["N", 0.6667, 0.8333, 0.4176], ["N", 0.5, 0.0, 0.4176], ["N", 0.6667, 0.3333, 0.4176], ["N", 0.8333, 0.6667, 0.4176], ["N", 0.8333, 0.1667, 0.4176], ["Ga", 0.0, 0.5, 0.376], ["Ga", 0.1667, 0.8333, 0.376], ["Ga", 0.0, 0.0, 0.376], ["Ga", 0.1667, 0.3333, 0.376], ["Ga", 0.3333, 0.6667, 0.376], ["Ga", 0.3333, 0.1667, 0.376], ["Ga", 0.5, 0.5, 0.376], ["Ga", 0.6667, 0.8333, 0.376], ["Ga", 0.5, 0.0, 0.376], ["Ga", 0.6667, 0.3333, 0.376], ["Ga", 0.8333, 0.6667, 0.376], ["Ga", 0.8333, 0.1667, 0.376], ["N", 0.1667, 0.6667, 0.3624], ["N", 0.3333, 1.0, 0.3624], ["N", 0.1667, 0.1667, 0.3624], ["N", 0.3333, 0.5, 0.3624], ["N", 0.5, 0.8333, 0.3624], ["N", 0.5, 0.3333, 0.3624], ["N", 0.6667, 0.6667, 0.3624], ["N", 0.8333, 1.0, 0.3624], ["N", 0.6667, 0.1667, 0.3624], ["N", 0.8333, 0.5, 0.3624], ["N", 0.0, 0.8333, 0.3624], ["N", 1.0, 0.3333, 0.3624], ["H", 0.3333, 1.0, 0.3407], ["H", 0.1667, 0.1667, 0.3407], ["H", 0.3333, 0.5, 0.3407], ["H", 0.5, 0.8333, 0.3407], ["H", 0.6667, 0.6667, 0.3407], ["H", 0.6667, 0.1667, 0.3407], ["H", 0.8333, 0.5, 0.3407], ["H", 0.0, 0.8333, 0.3407], ["H", 1.0, 0.3333, 0.3407], ["Ga", 0.0023, 0.4977, 0.0008], ["Ga", 0.1647, 0.8344, 0.002], ["Ga", 0.9996, 0.0007, 0.0014], ["Ga", 0.1663, 0.3319, 0.0011], ["Ga", 0.3348, 0.6674, 0.0004], ["Ga", 0.3332, 0.1665, 0.0005], ["Ga", 0.5024, 0.5019, 0.0006], ["Ga", 0.6713, 0.8388, 0.9979], ["Ga", 0.4951, 0.0043, 0.9963], ["Ga", 0.6761, 0.3363, 0.9984], ["Ga", 0.8356, 0.6703, 0.0008], ["Ga", 0.8281, 0.1626, 0.0024], ["N", 0.1676, 0.667, 0.0137], ["N", 0.3331, 0.0013, 0.0139], ["N", 0.1676, 0.1668, 0.0142], ["N", 0.3348, 0.5003, 0.014], ["N", 0.5017, 0.8389, 0.0111], ["N", 0.5058, 0.335, 0.0123], ["N", 0.6663, 0.6695, 0.0129], ["N", 0.8329, 0.9992, 0.0147], ["N", 0.6608, 0.1647, 0.0135], ["N", 0.8379, 0.5039, 0.0136], ["N", 0.9991, 0.8352, 0.0154], ["N", 0.9988, 0.3294, 0.0145], ["Ga", 0.1668, 0.6666, 0.0553], ["Ga", 0.3343, 0.0004, 0.0552], ["Ga", 0.1668, 0.1664, 0.0555], ["Ga", 0.3337, 0.5001, 0.0554], ["Ga", 0.501, 0.8353, 0.0539], ["Ga", 0.5015, 0.3336, 0.0546], ["Ga", 0.6668, 0.6677, 0.0548], ["Ga", 0.8331, 0.9993, 0.0556], ["Ga", 0.6647, 0.166, 0.0549], ["Ga", 0.8338, 0.5004, 0.0551], ["Ga", 0.9998, 0.8336, 0.056], ["Ga", 1.0, 0.3327, 0.0557], ["N", 0.0, 0.5, 0.0689], ["N", 0.1667, 0.8333, 0.0689], ["N", 0.0, 0.0, 0.0689], ["N", 0.1667, 0.3333, 0.0689], ["N", 0.3333, 0.6667, 0.0689], ["N", 0.3333, 0.1667, 0.0689], ["N", 0.5, 0.5, 0.0689], ["N", 0.6667, 0.8333, 0.0689], ["N", 0.5, 0.0, 0.0689], ["N", 0.6667, 0.3333, 0.0689], ["N", 0.8333, 0.6667, 0.0689], ["N", 0.8333, 0.1667, 0.0689], ["Ga", 0.0, 0.5, 0.1105], ["Ga", 0.1667, 0.8333, 0.1105], ["Ga", 0.0, 0.0, 0.1105], ["Ga", 0.1667, 0.3333, 0.1105], ["Ga", 0.3333, 0.6667, 0.1105], ["Ga", 0.3333, 0.1667, 0.1105], ["Ga", 0.5, 0.5, 0.1105], ["Ga", 0.6667, 0.8333, 0.1105], ["Ga", 0.5, 0.0, 0.1105], ["Ga", 0.6667, 0.3333, 0.1105], ["Ga", 0.8333, 0.6667, 0.1105], ["Ga", 0.8333, 0.1667, 0.1105], ["N", 0.1667, 0.6667, 0.1242], ["N", 0.3333, 1.0, 0.1242], ["N", 0.1667, 0.1667, 0.1242], ["N", 0.3333, 0.5, 0.1242], ["N", 0.5, 0.8333, 0.1242], ["N", 0.5, 0.3333, 0.1242], ["N", 0.6667, 0.6667, 0.1242], ["N", 0.8333, 1.0, 0.1242], ["N", 0.6667, 0.1667, 0.1242], ["N", 0.8333, 0.5, 0.1242], ["N", 0.0, 0.8333, 0.1242], ["N", 1.0, 0.3333, 0.1242], ["Ga", 0.1667, 0.6667, 0.1658], ["Ga", 0.3333, 1.0, 0.1658], ["Ga", 0.1667, 0.1667, 0.1658], ["Ga", 0.3333, 0.5, 0.1658], ["Ga", 0.5, 0.8333, 0.1658], ["Ga", 0.5, 0.3333, 0.1658], ["Ga", 0.6667, 0.6667, 0.1658], ["Ga", 0.8333, 1.0, 0.1658], ["Ga", 0.6667, 0.1667, 0.1658], ["Ga", 0.8333, 0.5, 0.1658], ["Ga", 0.0, 0.8333, 0.1658], ["Ga", 1.0, 0.3333, 0.1658], ["N", 0.0, 0.5, 0.1794], ["N", 0.1667, 0.8333, 0.1794], ["N", 0.0, 0.0, 0.1794], ["N", 0.1667, 0.3333, 0.1794], ["N", 0.3333, 0.6667, 0.1794], ["N", 0.3333, 0.1667, 0.1794], ["N", 0.5, 0.5, 0.1794], ["N", 0.6667, 0.8333, 0.1794], ["N", 0.5, 0.0, 0.1794], ["N", 0.6667, 0.3333, 0.1794], ["N", 0.8333, 0.6667, 0.1794], ["N", 0.8333, 0.1667, 0.1794], ["Ga", 0.0, 0.5, 0.2211], ["Ga", 0.1667, 0.8333, 0.2211], ["Ga", 0.0, 0.0, 0.2211], ["Ga", 0.1667, 0.3333, 0.2211], ["Ga", 0.3333, 0.6667, 0.2211], ["Ga", 0.3333, 0.1667, 0.2211], ["Ga", 0.5, 0.5, 0.2211], ["Ga", 0.6667, 0.8333, 0.2211], ["Ga", 0.5, 0.0, 0.2211], ["Ga", 0.6667, 0.3333, 0.2211], ["Ga", 0.8333, 0.6667, 0.2211], ["Ga", 0.8333, 0.1667, 0.2211], ["N", 0.1667, 0.6667, 0.2347], ["N", 0.3333, 1.0, 0.2347], ["N", 0.1667, 0.1667, 0.2347], ["N", 0.3333, 0.5, 0.2347], ["N", 0.5, 0.8333, 0.2347], ["N", 0.5, 0.3333, 0.2347], ["N", 0.6667, 0.6667, 0.2347], ["N", 0.8333, 1.0, 0.2347], ["N", 0.6667, 0.1667, 0.2347], ["N", 0.8333, 0.5, 0.2347], ["N", 0.0, 0.8333, 0.2347], ["N", 1.0, 0.3333, 0.2347], ["H", 0.3333, 1.0, 0.2564], ["H", 0.1667, 0.1667, 0.2564], ["H", 0.3333, 0.5, 0.2564], ["H", 0.5, 0.8333, 0.2564], ["H", 0.6667, 0.6667, 0.2564], ["H", 0.6667, 0.1667, 0.2564], ["H", 0.8333, 0.5, 0.2564], ["H", 0.0, 0.8333, 0.2564], ["H", 1.0, 0.3333, 0.2564], ["O", 0.1222, 0.8158, 0.6352], ["Ta", 0.8582, 0.013, 0.6604], ["O", 0.4669, 0.0628, 0.8953], ["O", 0.194, 0.9773, 0.9162], ["O", 0.003, 0.9697, 0.6845], ["O", 0.3008, 0.8176, 0.8161], ["O", 0.3411, 0.3895, 0.8125], ["O", 0.1589, 0.3646, 0.6367], ["O", 0.1048, 0.7582, 0.7475], ["O", 0.7401, 0.3475, 0.9615], ["O", 0.9696, 0.1844, 0.6828], ["O", 0.3072, 0.4739, 0.917], ["O", 0.269, 0.331, 0.8671], ["Ta", 0.0024, 0.8323, 0.9406], ["O", 0.1996, 0.6791, 0.9159], ["Ta", 0.8731, 0.2993, 0.8399], ["O", 0.5062, 0.6161, 0.7735], ["O", 0.0539, 0.8174, 0.8108], ["Ta", 0.6449, 0.0717, 0.8809], ["O", 0.4581, 0.6143, 0.6895], ["O", 0.8396, 0.1675, 0.8692], ["Ta", 0.183, 0.5307, 0.9354], ["O", 0.9036, 0.6804, 0.8636], ["O", 0.6723, 0.3153, 0.6358], ["Ta", 0.9841, 0.7953, 0.7735], ["Ta", 0.4914, 0.307, 0.7056], ["Ta", 0.631, 0.1559, 0.6617], ["O", 0.3327, 0.186, 0.9609], ["O", 0.9968, 0.9938, 0.6348], ["O", 0.4131, 0.2663, 0.9123], ["O", 0.8425, 0.8911, 0.849], ["Ta", 0.736, 0.6778, 0.8584], ["Ca", 0.0625, 0.922, 0.8719], ["O", 0.9191, 0.4611, 0.8594], ["Ca", 0.5262, 0.8193, 0.664], ["O", 0.9531, 0.4536, 0.633], ["O", 0.6076, 0.9233, 0.7946], ["Ta", 0.6367, 0.113, 0.802], ["O", 0.8691, 0.1736, 0.6354], ["Ta", 0.3408, 0.4792, 0.6605], ["O", 0.7154, 0.2342, 0.9088], ["Ta", 0.258, 0.9601, 0.8111], ["O", 0.9489, 0.1967, 0.9227], ["Ta", 0.849, 0.3032, 0.9371], ["O", 0.6888, 0.9666, 0.9078], ["O", 0.9122, 0.4346, 0.7466], ["O", 0.1898, 0.7814, 0.8673], ["Ta", 0.3769, 0.0804, 0.9284], ["O", 0.5965, 0.4144, 0.788], ["Ta", 0.2538, 0.9496, 0.7336], ["O", 0.0563, 0.3397, 0.8271], ["Ta", 0.3528, 0.7532, 0.8567], ["O", 0.3513, 0.6447, 0.6386], ["O", 0.4008, 0.4025, 0.7306], ["Ta", 0.7552, 0.3926, 0.7656], ["O", 0.4546, 0.0861, 0.8034], ["O", 0.3809, 0.6311, 0.83], ["O", 0.9863, 0.9946, 0.9619], ["O", 0.8229, 0.6139, 0.6347], ["Ca", 0.1084, 0.5778, 0.7227], ["O", 0.8084, 0.1435, 0.9634], ["O", 0.8088, 0.3082, 0.6769], ["O", 0.6427, 0.4335, 0.6815], ["Ta", 0.1445, 0.9581, 0.6583], ["Ta", 0.5294, 0.5148, 0.8051], ["O", 0.2092, 0.9089, 0.692], ["Ca", 0.1615, 0.2215, 0.7095], ["O", 0.5132, 0.0097, 0.6357], ["O", 0.3939, 0.9225, 0.7421], ["O", 0.0254, 0.4627, 0.9628], ["O", 0.3174, 0.1428, 0.7233], ["O", 0.8177, 0.1099, 0.8154], ["Ta", 0.7719, 0.9169, 0.8135], ["O", 0.6948, 0.8623, 0.9589], ["O", 0.6257, 0.359, 0.7347], ["Ta", 0.2375, 0.4355, 0.8424], ["O", 0.66, 0.6675, 0.8922], ["Ta", 0.0433, 0.6146, 0.8848], ["O", 0.9214, 0.9165, 0.9125], ["O", 0.185, 0.552, 0.8653], ["O", 0.1935, 0.3356, 0.9618], ["O", 0.1485, 0.8504, 0.9639], ["O", 0.1716, 0.4339, 0.6881], ["Ca", 0.5391, 0.7148, 0.9252], ["O", 0.6912, 0.0375, 0.6766], ["O", 0.457, 0.0256, 0.9578], ["O", 0.4981, 0.4954, 0.9597], ["O", 0.8809, 0.6635, 0.6906], ["Ca", 0.3969, 0.7545, 0.7806], ["O", 0.7094, 0.884, 0.6337], ["Ta", 0.846, 0.7917, 0.7077], ["O", 0.7446, 0.8526, 0.6851], ["O", 0.0075, 0.531, 0.6803], ["O", 0.9819, 0.6991, 0.9128], ["O", 0.35, 0.3248, 0.6801], ["O", 0.5963, 0.4917, 0.8441], ["Ta", 0.8469, 0.0113, 0.9346], ["O", 0.6647, 0.1821, 0.7654], ["O", 0.5386, 0.9311, 0.8522], ["O", 0.4651, 0.477, 0.6342], ["Ta", 0.3497, 0.356, 0.9401], ["O", 0.6772, 0.6872, 0.7282], ["O", 0.3248, 0.6463, 0.9613], ["Ta", 0.8257, 0.4997, 0.6634], ["O", 0.6556, 0.7117, 0.8199], ["O", 0.2517, 0.0559, 0.8427], ["Ca", 0.4341, 0.2627, 0.8621], ["O", 0.3307, 0.6321, 0.7384], ["O", 0.504, 0.1533, 0.6879], ["Ta", 0.4726, 0.591, 0.732], ["O", 0.8552, 0.7007, 0.9623], ["O", 0.9706, 0.8899, 0.7376], ["O", 0.7988, 0.3336, 0.804], ["O", 0.2844, 0.1068, 0.6384], ["O", 0.4279, 0.7371, 0.8889], ["O", 0.8833, 0.9017, 0.7871], ["O", 0.2025, 0.9891, 0.7728], ["Ta", 0.005, 0.3609, 0.6635], ["O", 0.8465, 0.611, 0.7731], ["O", 0.9952, 0.447, 0.9112], ["O", 0.6561, 0.194, 0.8444]]}, "structure_after_r2scan": {"lattice_angstrom": [[9.567, 5.524, 0.0], [-9.567, 5.524, 0.0], [0.0, 0.0, 46.994]], "sites_fractional": [["Ga", 0.9938, 0.4945, 0.5955], ["Ga", 0.1613, 0.8277, 0.5964], ["Ga", 0.9975, 0.9981, 0.5952], ["Ga", 0.1639, 0.3349, 0.5971], ["Ga", 0.3342, 0.6611, 0.5992], ["Ga", 0.3283, 0.1602, 0.5992], ["Ga", 0.4972, 0.4958, 0.5962], ["Ga", 0.6712, 0.8374, 0.5965], ["Ga", 0.4997, 0.9981, 0.5966], ["Ga", 0.6669, 0.3303, 0.5966], ["Ga", 0.8305, 0.66, 0.5969], ["Ga", 0.8368, 0.1668, 0.5964], ["N", 0.1667, 0.6628, 0.5848], ["N", 0.3302, 0.9959, 0.5841], ["N", 0.1671, 0.1679, 0.5844], ["N", 0.3312, 0.4975, 0.5828], ["N", 0.4984, 0.8299, 0.5842], ["N", 0.4961, 0.3259, 0.5844], ["N", 0.6654, 0.6654, 0.5842], ["N", 0.8353, 0.0016, 0.5818], ["N", 0.6677, 0.1637, 0.5833], ["N", 0.8296, 0.496, 0.5818], ["N", 0.9956, 0.8291, 0.583], ["N", 0.0001, 0.3322, 0.5822], ["Ga", 0.1674, 0.6661, 0.5424], ["Ga", 0.3331, 0.0, 0.5422], ["Ga", 0.1675, 0.1678, 0.5423], ["Ga", 0.3327, 0.5, 0.5418], ["Ga", 0.4994, 0.8325, 0.5424], ["Ga", 0.4992, 0.3318, 0.5424], ["Ga", 0.6668, 0.6667, 0.5422], ["Ga", 0.8336, 0.0006, 0.5411], ["Ga", 0.6673, 0.1665, 0.5419], ["Ga", 0.8327, 0.4995, 0.5412], ["Ga", 0.999, 0.8324, 0.5416], ["Ga", 0.0002, 0.3329, 0.5414], ["N", 0.0, 0.5, 0.5282], ["N", 0.1667, 0.8333, 0.5282], ["N", 0.0, 0.0, 0.5282], ["N", 0.1667, 0.3333, 0.5282], ["N", 0.3333, 0.6667, 0.5282], ["N", 0.3333, 0.1667, 0.5282], ["N", 0.5, 0.5, 0.5282], ["N", 0.6667, 0.8333, 0.5282], ["N", 0.5, 0.0, 0.5282], ["N", 0.6667, 0.3333, 0.5282], ["N", 0.8333, 0.6667, 0.5282], ["N", 0.8333, 0.1667, 0.5282], ["Ga", 0.0, 0.5, 0.4865], ["Ga", 0.1667, 0.8333, 0.4865], ["Ga", 0.0, 0.0, 0.4865], ["Ga", 0.1667, 0.3333, 0.4865], ["Ga", 0.3333, 0.6667, 0.4865], ["Ga", 0.3333, 0.1667, 0.4865], ["Ga", 0.5, 0.5, 0.4865], ["Ga", 0.6667, 0.8333, 0.4865], ["Ga", 0.5, 0.0, 0.4865], ["Ga", 0.6667, 0.3333, 0.4865], ["Ga", 0.8333, 0.6667, 0.4865], ["Ga", 0.8333, 0.1667, 0.4865], ["N", 0.1667, 0.6667, 0.4729], ["N", 0.3333, 1.0, 0.4729], ["N", 0.1667, 0.1667, 0.4729], ["N", 0.3333, 0.5, 0.4729], ["N", 0.5, 0.8333, 0.4729], ["N", 0.5, 0.3333, 0.4729], ["N", 0.6667, 0.6667, 0.4729], ["N", 0.8333, 1.0, 0.4729], ["N", 0.6667, 0.1667, 0.4729], ["N", 0.8333, 0.5, 0.4729], ["N", 0.0, 0.8333, 0.4729], ["N", 1.0, 0.3333, 0.4729], ["Ga", 0.1667, 0.6667, 0.4312], ["Ga", 0.3333, 1.0, 0.4312], ["Ga", 0.1667, 0.1667, 0.4312], ["Ga", 0.3333, 0.5, 0.4312], ["Ga", 0.5, 0.8333, 0.4312], ["Ga", 0.5, 0.3333, 0.4312], ["Ga", 0.6667, 0.6667, 0.4312], ["Ga", 0.8333, 1.0, 0.4312], ["Ga", 0.6667, 0.1667, 0.4312], ["Ga", 0.8333, 0.5, 0.4312], ["Ga", 0.0, 0.8333, 0.4312], ["Ga", 1.0, 0.3333, 0.4312], ["N", 0.0, 0.5, 0.4176], ["N", 0.1667, 0.8333, 0.4176], ["N", 0.0, 0.0, 0.4176], ["N", 0.1667, 0.3333, 0.4176], ["N", 0.3333, 0.6667, 0.4176], ["N", 0.3333, 0.1667, 0.4176], ["N", 0.5, 0.5, 0.4176], ["N", 0.6667, 0.8333, 0.4176], ["N", 0.5, 0.0, 0.4176], ["N", 0.6667, 0.3333, 0.4176], ["N", 0.8333, 0.6667, 0.4176], ["N", 0.8333, 0.1667, 0.4176], ["Ga", 0.0, 0.5, 0.376], ["Ga", 0.1667, 0.8333, 0.376], ["Ga", 0.0, 0.0, 0.376], ["Ga", 0.1667, 0.3333, 0.376], ["Ga", 0.3333, 0.6667, 0.376], ["Ga", 0.3333, 0.1667, 0.376], ["Ga", 0.5, 0.5, 0.376], ["Ga", 0.6667, 0.8333, 0.376], ["Ga", 0.5, 0.0, 0.376], ["Ga", 0.6667, 0.3333, 0.376], ["Ga", 0.8333, 0.6667, 0.376], ["Ga", 0.8333, 0.1667, 0.376], ["N", 0.1667, 0.6667, 0.3624], ["N", 0.3333, 1.0, 0.3624], ["N", 0.1667, 0.1667, 0.3624], ["N", 0.3333, 0.5, 0.3624], ["N", 0.5, 0.8333, 0.3624], ["N", 0.5, 0.3333, 0.3624], ["N", 0.6667, 0.6667, 0.3624], ["N", 0.8333, 1.0, 0.3624], ["N", 0.6667, 0.1667, 0.3624], ["N", 0.8333, 0.5, 0.3624], ["N", 0.0, 0.8333, 0.3624], ["N", 1.0, 0.3333, 0.3624], ["H", 0.3333, 1.0, 0.3407], ["H", 0.1667, 0.1667, 0.3407], ["H", 0.3333, 0.5, 0.3407], ["H", 0.5, 0.8333, 0.3407], ["H", 0.6667, 0.6667, 0.3407], ["H", 0.6667, 0.1667, 0.3407], ["H", 0.8333, 0.5, 0.3407], ["H", 0.0, 0.8333, 0.3407], ["H", 1.0, 0.3333, 0.3407], ["Ga", 0.0032, 0.4996, 0.001], ["Ga", 0.1659, 0.8363, 0.002], ["Ga", 0.0004, 0.0025, 0.0017], ["Ga", 0.1676, 0.3348, 0.0006], ["Ga", 0.3353, 0.67, 0.0007], ["Ga", 0.3344, 0.1697, 0.0003], ["Ga", 0.5039, 0.504, 0.001], ["Ga", 0.6716, 0.8402, 0.9976], ["Ga", 0.4962, 0.0071, 0.9961], ["Ga", 0.6773, 0.338, 0.9982], ["Ga", 0.8368, 0.6718, 0.0006], ["Ga", 0.8293, 0.1645, 0.0022], ["N", 0.1684, 0.6691, 0.0139], ["N", 0.3343, 0.0042, 0.0137], ["N", 0.1688, 0.1697, 0.014], ["N", 0.3358, 0.5025, 0.014], ["N", 0.5028, 0.8414, 0.0112], ["N", 0.5071, 0.3367, 0.0124], ["N", 0.6683, 0.6718, 0.0129], ["N", 0.8335, 0.0006, 0.0147], ["N", 0.6622, 0.1665, 0.0134], ["N", 0.8388, 0.5055, 0.0136], ["N", 0.0002, 0.8369, 0.0154], ["N", 0.0, 0.3308, 0.0145], ["Ga", 0.1668, 0.6669, 0.0554], ["Ga", 0.3344, 0.0009, 0.055], ["Ga", 0.1669, 0.1669, 0.0554], ["Ga", 0.3336, 0.5003, 0.0554], ["Ga", 0.5013, 0.8358, 0.0539], ["Ga", 0.5016, 0.3337, 0.0546], ["Ga", 0.6672, 0.6682, 0.0548], ["Ga", 0.833, 0.9995, 0.0555], ["Ga", 0.6648, 0.1661, 0.0548], ["Ga", 0.8338, 0.5006, 0.0551], ["Ga", 0.9998, 0.8337, 0.056], ["Ga", 0.0001, 0.3326, 0.0556], ["N", 0.0, 0.5, 0.0689], ["N", 0.1667, 0.8333, 0.0689], ["N", 0.0, 0.0, 0.0689], ["N", 0.1667, 0.3333, 0.0689], ["N", 0.3333, 0.6667, 0.0689], ["N", 0.3333, 0.1667, 0.0689], ["N", 0.5, 0.5, 0.0689], ["N", 0.6667, 0.8333, 0.0689], ["N", 0.5, 0.0, 0.0689], ["N", 0.6667, 0.3333, 0.0689], ["N", 0.8333, 0.6667, 0.0689], ["N", 0.8333, 0.1667, 0.0689], ["Ga", 0.0, 0.5, 0.1105], ["Ga", 0.1667, 0.8333, 0.1105], ["Ga", 0.0, 0.0, 0.1105], ["Ga", 0.1667, 0.3333, 0.1105], ["Ga", 0.3333, 0.6667, 0.1105], ["Ga", 0.3333, 0.1667, 0.1105], ["Ga", 0.5, 0.5, 0.1105], ["Ga", 0.6667, 0.8333, 0.1105], ["Ga", 0.5, 0.0, 0.1105], ["Ga", 0.6667, 0.3333, 0.1105], ["Ga", 0.8333, 0.6667, 0.1105], ["Ga", 0.8333, 0.1667, 0.1105], ["N", 0.1667, 0.6667, 0.1242], ["N", 0.3333, 1.0, 0.1242], ["N", 0.1667, 0.1667, 0.1242], ["N", 0.3333, 0.5, 0.1242], ["N", 0.5, 0.8333, 0.1242], ["N", 0.5, 0.3333, 0.1242], ["N", 0.6667, 0.6667, 0.1242], ["N", 0.8333, 1.0, 0.1242], ["N", 0.6667, 0.1667, 0.1242], ["N", 0.8333, 0.5, 0.1242], ["N", 0.0, 0.8333, 0.1242], ["N", 1.0, 0.3333, 0.1242], ["Ga", 0.1667, 0.6667, 0.1658], ["Ga", 0.3333, 1.0, 0.1658], ["Ga", 0.1667, 0.1667, 0.1658], ["Ga", 0.3333, 0.5, 0.1658], ["Ga", 0.5, 0.8333, 0.1658], ["Ga", 0.5, 0.3333, 0.1658], ["Ga", 0.6667, 0.6667, 0.1658], ["Ga", 0.8333, 1.0, 0.1658], ["Ga", 0.6667, 0.1667, 0.1658], ["Ga", 0.8333, 0.5, 0.1658], ["Ga", 0.0, 0.8333, 0.1658], ["Ga", 1.0, 0.3333, 0.1658], ["N", 0.0, 0.5, 0.1794], ["N", 0.1667, 0.8333, 0.1794], ["N", 0.0, 0.0, 0.1794], ["N", 0.1667, 0.3333, 0.1794], ["N", 0.3333, 0.6667, 0.1794], ["N", 0.3333, 0.1667, 0.1794], ["N", 0.5, 0.5, 0.1794], ["N", 0.6667, 0.8333, 0.1794], ["N", 0.5, 0.0, 0.1794], ["N", 0.6667, 0.3333, 0.1794], ["N", 0.8333, 0.6667, 0.1794], ["N", 0.8333, 0.1667, 0.1794], ["Ga", 0.0, 0.5, 0.2211], ["Ga", 0.1667, 0.8333, 0.2211], ["Ga", 0.0, 0.0, 0.2211], ["Ga", 0.1667, 0.3333, 0.2211], ["Ga", 0.3333, 0.6667, 0.2211], ["Ga", 0.3333, 0.1667, 0.2211], ["Ga", 0.5, 0.5, 0.2211], ["Ga", 0.6667, 0.8333, 0.2211], ["Ga", 0.5, 0.0, 0.2211], ["Ga", 0.6667, 0.3333, 0.2211], ["Ga", 0.8333, 0.6667, 0.2211], ["Ga", 0.8333, 0.1667, 0.2211], ["N", 0.1667, 0.6667, 0.2347], ["N", 0.3333, 1.0, 0.2347], ["N", 0.1667, 0.1667, 0.2347], ["N", 0.3333, 0.5, 0.2347], ["N", 0.5, 0.8333, 0.2347], ["N", 0.5, 0.3333, 0.2347], ["N", 0.6667, 0.6667, 0.2347], ["N", 0.8333, 1.0, 0.2347], ["N", 0.6667, 0.1667, 0.2347], ["N", 0.8333, 0.5, 0.2347], ["N", 0.0, 0.8333, 0.2347], ["N", 1.0, 0.3333, 0.2347], ["H", 0.3333, 1.0, 0.2564], ["H", 0.1667, 0.1667, 0.2564], ["H", 0.3333, 0.5, 0.2564], ["H", 0.5, 0.8333, 0.2564], ["H", 0.6667, 0.6667, 0.2564], ["H", 0.6667, 0.1667, 0.2564], ["H", 0.8333, 0.5, 0.2564], ["H", 0.0, 0.8333, 0.2564], ["H", 1.0, 0.3333, 0.2564], ["O", 0.1229, 0.8186, 0.6354], ["Ta", 0.8555, 0.0148, 0.661], ["O", 0.4631, 0.0771, 0.8936], ["O", 0.1963, 0.9859, 0.9166], ["O", 0.9965, 0.9701, 0.6845], ["O", 0.307, 0.8241, 0.8151], ["O", 0.3336, 0.4013, 0.8114], ["O", 0.1577, 0.3659, 0.6368], ["O", 0.1115, 0.7593, 0.7505], ["O", 0.741, 0.3493, 0.9615], ["O", 0.9682, 0.1874, 0.6832], ["O", 0.3208, 0.4932, 0.9173], ["O", 0.2831, 0.3422, 0.8682], ["Ta", 0.0053, 0.8368, 0.941], ["O", 0.2104, 0.6824, 0.9148], ["Ta", 0.8716, 0.2982, 0.8428], ["O", 0.4978, 0.6249, 0.773], ["O", 0.0565, 0.8121, 0.8112], ["Ta", 0.6227, 0.0533, 0.8807], ["O", 0.4613, 0.6141, 0.6887], ["O", 0.8264, 0.1585, 0.8701], ["Ta", 0.1838, 0.5333, 0.9361], ["O", 0.8918, 0.6843, 0.8641], ["O", 0.6706, 0.3166, 0.6357], ["Ta", 0.981, 0.7903, 0.7744], ["Ta", 0.487, 0.3077, 0.706], ["Ta", 0.6254, 0.1579, 0.6621], ["O", 0.335, 0.1942, 0.9608], ["O", 0.9943, 0.994, 0.6348], ["O", 0.42, 0.2771, 0.9125], ["O", 0.8368, 0.8962, 0.8483], ["Ta", 0.7282, 0.6861, 0.8575], ["Ca", 0.0546, 0.9243, 0.8721], ["O", 0.9273, 0.4692, 0.8606], ["Ca", 0.5244, 0.8214, 0.6646], ["O", 0.9545, 0.4578, 0.6334], ["O", 0.6189, 0.9321, 0.7915], ["Ta", 0.6326, 0.112, 0.8066], ["O", 0.8702, 0.1758, 0.6355], ["Ta", 0.3406, 0.4801, 0.6603], ["O", 0.7118, 0.2236, 0.9095], ["Ta", 0.2539, 0.9684, 0.8115], ["O", 0.9548, 0.2027, 0.9234], ["Ta", 0.8476, 0.3036, 0.9364], ["O", 0.6961, 0.9727, 0.9089], ["O", 0.9018, 0.4256, 0.7486], ["O", 0.1886, 0.7896, 0.8652], ["Ta", 0.3786, 0.0901, 0.9286], ["O", 0.5903, 0.4199, 0.7875], ["Ta", 0.2433, 0.9544, 0.7335], ["O", 0.0602, 0.3459, 0.8321], ["Ta", 0.3562, 0.7718, 0.8525], ["O", 0.353, 0.6465, 0.6384], ["O", 0.4022, 0.4099, 0.7307], ["Ta", 0.7431, 0.3822, 0.7672], ["O", 0.452, 0.0941, 0.8074], ["O", 0.4019, 0.6434, 0.834], ["O", 0.989, 0.9963, 0.9624], ["O", 0.8214, 0.6158, 0.6349], ["Ca", 0.0996, 0.574, 0.7246], ["O", 0.8085, 0.1441, 0.9634], ["O", 0.8059, 0.3082, 0.6766], ["O", 0.6394, 0.4307, 0.6819], ["Ta", 0.1408, 0.9612, 0.6579], ["Ta", 0.5254, 0.523, 0.8043], ["O", 0.2001, 0.9111, 0.6924], ["Ca", 0.1605, 0.2335, 0.7109], ["O", 0.5101, 0.0122, 0.6358], ["O", 0.3912, 0.9371, 0.7402], ["O", 0.0282, 0.4676, 0.9634], ["O", 0.3081, 0.147, 0.7237], ["O", 0.8204, 0.1167, 0.8169], ["Ta", 0.7749, 0.9243, 0.8116], ["O", 0.694, 0.8627, 0.9587], ["O", 0.6177, 0.3529, 0.7355], ["Ta", 0.2479, 0.4436, 0.8439], ["O", 0.6431, 0.6824, 0.8901], ["Ta", 0.0523, 0.6235, 0.885], ["O", 0.9241, 0.9197, 0.9128], ["O", 0.2069, 0.5767, 0.8659], ["O", 0.1986, 0.3466, 0.9611], ["O", 0.1516, 0.8534, 0.9639], ["O", 0.1711, 0.438, 0.688], ["Ca", 0.5294, 0.7421, 0.9227], ["O", 0.6887, 0.0412, 0.6763], ["O", 0.4594, 0.0317, 0.9574], ["O", 0.5027, 0.499, 0.9606], ["O", 0.8721, 0.6629, 0.6906], ["Ca", 0.4051, 0.7874, 0.7742], ["O", 0.7074, 0.885, 0.6341], ["Ta", 0.8464, 0.796, 0.708], ["O", 0.7424, 0.8594, 0.6865], ["O", 0.0013, 0.5295, 0.6818], ["O", 0.9918, 0.7083, 0.9123], ["O", 0.3447, 0.3254, 0.6805], ["O", 0.587, 0.4983, 0.8434], ["Ta", 0.8492, 0.0156, 0.9348], ["O", 0.6514, 0.1776, 0.7687], ["O", 0.5515, 0.9536, 0.8424], ["O", 0.4628, 0.4736, 0.6341], ["Ta", 0.3572, 0.3679, 0.9396], ["O", 0.6785, 0.6958, 0.7292], ["O", 0.3249, 0.6557, 0.9615], ["Ta", 0.823, 0.5005, 0.6635], ["O", 0.6652, 0.7177, 0.8169], ["O", 0.2394, 0.0634, 0.8421], ["Ca", 0.4466, 0.2637, 0.8619], ["O", 0.3331, 0.6442, 0.7356], ["O", 0.4974, 0.1521, 0.6886], ["Ta", 0.474, 0.5985, 0.7316], ["O", 0.8588, 0.7012, 0.9621], ["O", 0.9815, 0.8868, 0.737], ["O", 0.7891, 0.3296, 0.8072], ["O", 0.2822, 0.1098, 0.6383], ["O", 0.4603, 0.8393, 0.8863], ["O", 0.8944, 0.9109, 0.7865], ["O", 0.2045, 0.0004, 0.774], ["Ta", 0.0032, 0.3629, 0.6639], ["O", 0.8434, 0.6086, 0.7738], ["O", 0.9985, 0.4535, 0.9119], ["O", 0.6522, 0.2022, 0.8484]]}, "definitions": "The barrier for holes is the channel's valence edge less the insulator's, and that for electrons is the insulator's conduction edge less the channel's. By our own rule, the glass's valence edge passes over one filled level for every 20 anions, which in oxides usually puts it 0.2 to 0.7 eV under the highest, and with nitrogen can put it further. Its conduction edge passes over up to as many empty levels that are spread over fewer than ten atoms.", "run_times": ["r²SCAN and HSE06 on the channel's crystal (4 atoms): 11 s on 16 vCPUs (Intel Xeon).", "melt, quench and vibrations of the glass with PET-MAD, 6 runs (96 atoms): 1,748 to 2,634 s each on 4 vCPUs (AMD EPYC).", "r²SCAN relaxation of the glass in the DFT code, 6 runs (96 atoms): 156 to 643 s each on 16 vCPUs (AMD EPYC, Intel Xeon).", "levels of the glass in the DFT code, once with HSE06 and twice with dielectric-dependent PBE0, 6 runs (96 atoms): 288 to 598 s each on 16 vCPUs (Intel Xeon).", "melt and quench of the insulator on the channel with PET-MAD, 10 runs (289 atoms): 1,158 to 1,967 s each on 16 vCPUs (AMD EPYC, Intel Xeon).", "r²SCAN relaxation of the stack in the DFT code, 10 runs (379 atoms): 460 to 1,231 s each on 16 vCPUs (AMD EPYC, Intel Xeon)."]}